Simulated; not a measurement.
{"step": "SiH3Cl* → SiH2Cl* + H*", "face": "C54-TiSi₂(131)", "about": "Part of a network of reactions for the thermal atomic layer deposition of TiSi2 on itself. The slab was cut from the crystal at rev-vdW-DF2's lattice (a = 4.805, b = 8.267, c = 8.541 Å), and is 7.5 Å thick, with its lowest 50% of atoms held and Si and Ti outermost. In rev-vdW-DF2 its surface energy is 10% above that of the lowest face that was tried, (111), at chemical potentials midway between those of the film's equilibria with its two neighbouring solids. In rev-vdW-DF2's tests of this slab with Cl, CO and an adatom, a finer k-mesh than the energies' moved an energy of adsorption by up to 0.01 eV (0.8%), a wider cell (where the site was the same) by 0.008 eV (0.5%), and more held layers by 0.01 eV (0.7%), where the percentages are of those energies' mean size. By rev-vdW-DF2's static energies this ending would take up more Si even at the film's Si-poor limit, so a lone fragment here binds to a face that would probably be partly covered. The film is taken to be this form of the crystal, though it may grow in another, or be amorphous.", "method": "Plane-wave PAW DFT in our DFT code. rev-vdW-DF2 made the structures and vibrations, from starts that learned potentials proposed, and r²SCAN+rVV10, optB88-vdW and RPBE are single points on those structures. optB88-vdW is close kin to rev-vdW-DF2, so their agreement shows little, and RPBE has no dispersion, so it binds large fragments too weakly. A star marks what is adsorbed. Each fragment is alone in its cell on a clean face, where a film that grows is crowded and rough. Energies are electronic, with no zero-point energy unless they say so. The slab is Ti24Si48, with its lowest 36 atoms held, in a cell of 1.11 nm² by 25 Å, with a dipole correction. Its k-mesh is 2×2 shifted for structures and 3×3 shifted for energies, which are extrapolated from a Gaussian smearing of 0.2 eV. Each energy had a search for lower electronic states. rev-vdW-DF2's also tested for a magnet, and the other methods have spin only where it found one. Wavenumbers are with the slab held still, so by the reduced mass the stretch of a bond to one of its atoms is too low, by up to about half where that atom is much the lighter. Reactants and products are each at their lowest found, and apart, from runs that aren't among those timed here. For a metal complex that any cycle doses, a whole silane, H2, O2, O3 and N2O, that is only among the forms in which it lands from the gas. Free molecules and solids were relaxed in rev-vdW-DF2 too, in cells and meshes of their own, and each method has one cutoff for them and the slab. Atoms count as bonded within 1.22 times the sum of their covalent radii plus 0.1 Å, and hollows of different stacking aren't told apart.", "search": "The learned potential PET-MAD began 18 scans and 40 guesses with the bonds half made, and refined the lowest, which it also tried at 24 other places. Another learned potential climbed from 32 copies of the lowest tops. DFT tried 2 of the lowest paths, and a lower one may exist. Moves between sites and conformers are taken to be faster than the step. One calculator jumped between all these structures, which is the likely cause of any warning on its trajectory's energy.", "known_errors": ["Against 15 barriers of small molecules on Ru, Rh, Ir and NiAl, derived from measurements (three are those of functionals that match molecular beams, one of them RPBE), the mean absolute error was 0.41 eV (46% of the mean size) in rev-vdW-DF2, 0.50 (55%) in r²SCAN+rVV10, 0.35 (39%) in optB88-vdW and 0.16 (18%) in RPBE. On average rev-vdW-DF2 put the 7 from the gas 0.56 eV (77%) too low, the 5 splittings on the surface 0.29 eV (31%) too low and the 3 recombinations 0.28 eV (22%) too high. In rev-vdW-DF2, 29 differences between them of over 0.2 eV (0.87 on average) were 58% off, and 86% had the right sign. So rev-vdW-DF2 missed our pass mark (0.2 eV and 25%, with differences under 50% off and 85% right in sign). RPBE met it. Trends between faces are barely tested. No measured case had a halogen, a precursor or a large ligand, or was on Mo or a silicide.", "A random 162 steps were searched again on PET-MAD alone, about three times as hard and from another seed. In rev-vdW-DF2 its top was over 0.1 eV lower (about 14% of a typical barrier) in 24, and that much higher in 11. Only 10 of the lower ones were converged saddles that lead to the products, and those were at most 0.5 eV lower.", "As a test of the program alone, VASP made r²SCAN+rVV10 single points on the same structures for 1099 steps of smaller fragments without spin. Its barriers differed from our DFT code's by a mean 0.004 eV (0.6% of their mean size), and by at most 0.03."], "outcome": "The top is a saddle that was converged on DFT's forces, with a negative curvature along its mode. DFT relaxations from its two sides gave the structures before and after it. Those could stop at 0.05 eV/Å, so either may be a shelf and no true minimum.", "top_above_the_reactants_eV": {"rev-vdW-DF2": 0.02, "r²SCAN+rVV10": 0.01, "optB88-vdW": 0.03, "RPBE": 0.01, "range": "0.02 eV, of values near zero (0.02 eV without RPBE)"}, "top_above_the_free_molecule_eV": {"rev-vdW-DF2": -1.56, "r²SCAN+rVV10": -1.6, "optB88-vdW": -1.48, "RPBE": -0.69, "range": "0.91 eV, 68% of their mean size (0.12 eV without RPBE)", "signs": "agree"}, "reaction_energy_eV": {"rev-vdW-DF2": -0.27, "r²SCAN+rVV10": -0.38, "optB88-vdW": -0.2, "RPBE": -0.37, "range": "0.18 eV, 59% of their mean size (0.18 eV without RPBE)", "signs": "agree"}, "rates": {"about": "By transition-state theory, at kT/h over the highest in free energy of the top and the two sides, with no tunnelling, diffusion or count of equivalent paths. Where two fragments meet, a constant is per site, and is to be multiplied by both coverages. The adsorbate's atoms vibrate harmonically on a rigid slab, with imaginary modes and those under 50 cm⁻¹ raised to that, which understates the entropy of what is loosely bound.", "°C": [200, 300, 400], "forward": {"rev-vdW-DF2_zero_point_change_to_the_top_eV": -0.07, "rev-vdW-DF2_prefactor_over_the_top_at_300_°C_per_s": "4.7e+12", "log10_rate_constant_per_s": {"rev-vdW-DF2": [13.0, 13.1, 13.1], "r²SCAN+rVV10": [13.0, 13.1, 13.1], "optB88-vdW": [13.0, 13.0, 13.0], "RPBE": [13.0, 13.1, 13.1], "range": [0.0, 0.1, 0.1], "range_without_RPBE": [0.0, 0.1, 0.1]}}, "backward": {"rev-vdW-DF2_zero_point_change_to_the_top_eV": -0.02, "rev-vdW-DF2_prefactor_over_the_top_at_300_°C_per_s": "1.4e+13", "log10_rate_constant_per_s": {"rev-vdW-DF2": [10.0, 10.7, 11.2], "r²SCAN+rVV10": [8.8, 9.8, 10.4], "optB88-vdW": [10.7, 11.2, 11.6], "RPBE": [9.0, 9.9, 10.5], "range": [1.9, 1.4, 1.2], "range_without_RPBE": [1.9, 1.4, 1.2]}}, "from_the_gas": {"about": "Of an ideal gas that is trapped at every collision, and then either leaves or takes this step, on 15 sites a nm².", "collisions_per_site_and_s_at_10_Pa": [9900.0, 9000.0, 8300.0], "log10_chance_per_collision": {"rev-vdW-DF2": [0.0, 0.0, 0.0], "r²SCAN+rVV10": [0.0, 0.0, 0.0], "optB88-vdW": [0.0, 0.0, 0.0], "RPBE": [0.0, 0.0, 0.0], "range": [0.0, 0.0, 0.0], "range_without_RPBE": [0.0, 0.0, 0.0]}}}, "in_rev-vdW-DF2": {"apart": {"SiH3Cl*": "Si to 2 Ti; H to 1 Ti; Cl to 1 Ti", "H*": "H to 2 Ti", "SiH2Cl*": "Si to 3 Si and 2 Ti; H to 1 Ti (×2)"}, "along_the_path": {"before": {"eV_against_the_top_on_the_structures_mesh": -0.02, "parting_Si1–H4_Å": 1.67, "bonded": "Si to 2 Ti; H to 1 Ti; Cl to 1 Ti"}, "top": {"eV_against_the_top_on_the_structures_mesh": 0.0, "parting_Si1–H4_Å": 1.91, "bonded": "Si to 2 Ti; H to 1 Ti; Cl to 1 Ti"}, "after": {"eV_against_the_top_on_the_structures_mesh": -0.06, "parting_Si1–H4_Å": 2.47, "bonded": "Si to 2 Ti; H to 1 Si and 1 Ti; Cl to 1 Ti"}}, "at_the_top": {"bonds_to_the_slab_Å": {"Si1–Ti(s)": [2.54, 2.98], "H4–Ti(s)": [1.86], "Cl5–Ti(s)": [2.35]}, "own_bonds_Å": {"Si1–H2": 1.5, "Si1–H3": 1.5, "Si1–Cl5": 2.41}, "bader_charge_e": -0.84, "bader_charges_e": {"Si1": 1.53, "H2": -0.65, "H3": -0.64, "H4": -0.44, "Cl5": -0.65}, "work_function_eV": {"clean": 4.38, "with_it": 4.62}, "d_band_centre_of_the_bonded_atoms_when_clean_eV": 1.09, "largest_move_of_a_slab_atom_Å": 0.27, "wavenumbers_cm-1": "209i 65 94 191 210 252 300 465 526 677 746 918 1314 2059 2114", "structure_Å": "Si1 0.00 0.00 1.87; H2 -1.24 -0.45 2.59; H3 1.10 -0.04 2.88; H4 0.58 -1.60 1.01; Cl5 -0.44 2.31 2.41; Ti(s) 0.41 -0.61 -0.56; Ti(s) -0.47 2.33 0.06"}}, "doubts": ["Some of these results are doubtful; see the notes after them."], "notes_on_the_results": {"doubts": ["On PET-MAD the molecule broke as it landed in 7 of 40 tries, so it probably also has a faster way to split than this one."]}, "run_times": ["a search for a fragment's poses with the learned potential PET-MAD (77 atoms): 221 s on 16 vCPUs (Intel Xeon).", "a search for a step's saddles with the learned potential PET-MAD (77 atoms): 1,523 s on 16 vCPUs (AMD EPYC).", "rev-vdW-DF2 search for a saddle and its ends in our DFT code, with the learned potential PET-MAD choosing the steps (77 atoms): 550 s on 16 vCPUs (Intel Xeon).", "rev-vdW-DF2 relaxation of a slab in our DFT code (72 atoms): 31 s on 16 vCPUs (AMD EPYC).", "rev-vdW-DF2 single point on a slab in our DFT code, with a search for lower electronic states, 3 runs (72 to 77 atoms): 14 to 344 s each on 16 vCPUs (AMD EPYC).", "r²SCAN+rVV10 single point on a slab in our DFT code, with a search for lower electronic states, 2 runs (72 to 77 atoms): 99 to 104 s each on 16 vCPUs (AMD EPYC).", "optB88-vdW single point on a slab in our DFT code, with a search for lower electronic states, 2 runs (72 to 77 atoms): 31 to 43 s each on 16 vCPUs (AMD EPYC).", "RPBE single point on a slab in our DFT code, with a search for lower electronic states, 2 runs (72 to 77 atoms): 28 to 40 s each on 16 vCPUs (AMD EPYC, Intel Xeon).", "searches for saddles and their ends with a learned potential, and not DFT (77 atoms): 26 s on one shared H100.", "rev-vdW-DF2 force constants of an adsorbate by finite differences in our DFT code (77 atoms): 892 s on 16 vCPUs (Intel Xeon)."]}